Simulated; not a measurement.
{"subject": "Diffusion of Mo in place of Co, with one Co vacancy, along the Σ11 (113)[1-10] symmetric tilt boundary of CoSi2 (fluorite)", "series": ["Vacancies, alone or with a guest, diffusing along the Σ11 (113)[1-10] symmetric tilt boundary of CoSi2 (fluorite), in which the moving element changes", "Diffusion of Mo in place of Co, with one Co vacancy, along grain boundaries of CoSi2 (fluorite), in which the boundary changes"], "method": "Plane-wave PAW r²SCAN, at a cutoff of 510 eV, with no spin–orbit coupling, zero-point energy, tunnelling or entropy. The periodic cell has 180 sites and one defect, 8.4 Å from its images. Its size is fixed, as are the atoms at its second boundary, 12.1 Å away. The perfect crystal's cell has 96 sites, and meshes that are about as dense. A learned potential proposed the defect's forms and the hops between them, some of several atoms at once, within about 4.5 Å of the boundary. An optimiser of ours then relaxed on r²SCAN's forces the forms that might be lowest, and the forms and saddles of the lowest routes, aiming at 0.03 eV/Å, on 4 k-points and with a Gaussian smearing of 0.25 eV. Those runs had no spin. It passed by those of the host's hops that the potential, corrected by the case's DFT results, put about 0.3 eV or more under their route's top. For some lesser hop it found only a path that stays under the route's top, and no saddle. Hops in which atoms pass from site to site in a ring round the cell, or that take an antisite about half its width from the rest of the defect, were left out. Each relaxed hop was traced from end to end, in steps that move no atom by more than about 1 Å, so a short one may have no points but its ends and its top. No frequencies were calculated. Each energy is a single point on 25 k-points, with a search for lower electronic states, extrapolated from a smearing of 0.15 eV. There the program solves a few k-points and interpolates to the rest, and the search's trials take a coarser mesh. The other methods are such single points on r²SCAN's deciding structures, on 25 k-points, scaled to their own volume of CoSi2: PBEsol (390 eV, lengths × 0.9993) and RPBE (390 eV, lengths × 1.0144). Lengths, charges and moments are r²SCAN's. A route is a chain of hops that carries Mo on without end, at least partly along the named direction, and its migration barrier is its highest point over that defect's lowest form. A guest and its vacancy or extra atom travel together, within about half the cell's width, so routes on which they part are left out. Of the host's atoms only Co was sent from site to site, so forms and routes with antisites weren't sought, though any that turned up count. They could raise or lower the barrier. Each migration barrier counts from the lowest state in its own cell, so where the boundary binds the mover it can have a higher one than the crystal and still carry more.", "known_errors": "In random cases without a gap, a second search, twice as hard and on another potential, changed the easiest direction's value by 0.03 eV on average (2% of the mean value), and by over 0.1 eV in 4 of 32, and the other direction's by 0.02 eV on average (1% of the mean value), and by over 0.1 eV in 3 of 32. In tests, mostly of metals' grain boundaries, a new search in a cell of about twice the area changed the easiest direction's value by 0.15 eV on average (8% of the mean value), and by over 0.1 eV in 7 of 12, and the other direction's by 0.13 eV on average (6% of the mean value), and by over 0.1 eV in 3 of 11. One ordered boundary or interface at 0 K isn't a real one, which is more disordered and has many routes. ", "lab_check": "Too few measurements could be compared to pass or fail our migration barriers in conducting compounds. The mean error of r²SCAN was 1.56 eV for 3 loosely measured activation energies of guests in films of TiN (205% of their size, with all of ours too high). Such measurements disagree widely, and a film may have open gaps between its grains.", "clean_boundary": {"method": "r²SCAN", "crystal": "fluorite", "sigma": 11, "disorientation_deg": 50.48, "energy_J_m2": 1.024, "excess_volume_A": 0.06, "roomiest_hole_radius_A": 2.29, "roomiest_hole_radius_in_the_bulk_A": 2.3, "repeat_in_coincidence_cells": 2, "found_by": "A search of 2,272 trials on interatomic potentials, ranked by the learned PET-MAD, varied the grains' slide, the boundary's number of atoms and its repeat, at the crystal's composition. r²SCAN relaxed the lowest candidates, and this is the lowest of those that ended soundly, or the simplest that ties with it."}, "doubts": ["At the boundary a lone Co vacancy's lowest route passes through antisites in r²SCAN. Those weren't sought systematically beside the guest, so the guest's barrier may be too high, and its values don't compare with that vacancy's.", "Some of these results are doubtful; see the notes after them."], "in_the_perfect_crystal": [{"defect": "Mo in place of Co, with one Co vacancy", "searched": {"PET-MAD": {"starts": 108, "forms": 53, "paths": 262}, "r²SCAN": {"forms": 8, "paths": 6, "further_tops_looked_at": 5}}, "forms": [{"form": "A", "Mo": {"neighbours_A": {"Si": [2.4, 2.4, 2.41, 2.49, 2.5, 2.5, 2.52, 2.54], "Co": [2.65, 2.66, 2.7, 2.7, 2.71]}, "next_atom_beyond_those_A": 4.19, "Voronoi_volume_A3": 11.5, "from_the_nearest_Co_site_A": 2.55, "Bader_charge_e": 0.15}, "emptiest_Co_site_before_it_was_emptied": {"neighbours_A": {"Si": [2.3, 2.3, 2.3, 2.3, 2.3, 2.3, 2.3, 2.3]}, "next_atom_beyond_those_A": 3.76, "Voronoi_volume_A3": 10.6}, "nearest_atom_to_that_site_now_A": 1.99, "Mo_to_that_A": 4.52, "over_the_lowest_form_eV": {"r²SCAN": 0.0}}, {"form": "B", "Mo": {"neighbours_A": {"Si": [2.34, 2.34, 2.45, 2.45, 2.45, 2.45, 2.55, 2.55], "Co": [2.7, 2.7, 2.71, 2.71]}, "next_atom_beyond_those_A": 4.32, "Voronoi_volume_A3": 11.6, "from_the_nearest_Co_site_A": 2.57, "Bader_charge_e": 0.01}, "emptiest_Co_site_before_it_was_emptied": {"neighbours_A": {"Si": [2.3, 2.3, 2.3, 2.3, 2.3, 2.3, 2.3, 2.3]}, "next_atom_beyond_those_A": 3.76, "Voronoi_volume_A3": 10.6}, "nearest_atom_to_that_site_now_A": 2.29, "Mo_to_that_A": 2.57, "over_the_lowest_form_eV": {"r²SCAN": 0.21}}, {"form": "C", "Mo": {"neighbours_A": {"Si": [2.37, 2.37, 2.42, 2.42, 2.61, 2.62, 2.62, 2.63]}, "next_atom_beyond_those_A": 3.23, "Voronoi_volume_A3": 13.9, "from_the_nearest_Co_site_A": 0.57, "Bader_charge_e": -0.12}, "emptiest_Co_site_before_it_was_emptied": {"neighbours_A": {"Si": [2.3, 2.3, 2.3, 2.3, 2.3, 2.3, 2.3, 2.3]}, "next_atom_beyond_those_A": 3.76, "Voronoi_volume_A3": 10.6}, "nearest_atom_to_that_site_now_A": 1.98, "Mo_to_that_A": 3.41, "over_the_lowest_form_eV": {"r²SCAN": 0.63}}, {"form": "D", "Mo": {"neighbours_A": {"Si": [2.38, 2.38, 2.38, 2.53, 2.58, 2.61, 2.61, 2.62, 2.65], "Co": [2.68, 2.68, 2.73, 2.73, 2.84]}, "next_atom_beyond_those_A": 4.24, "Voronoi_volume_A3": 11.5, "from_the_nearest_Co_site_A": 2.35, "Bader_charge_e": 0.18}, "antisites": ["Si on Co, 3.8 Å from the empty site"], "atoms_between_sites": ["Mo"], "element_of_the_empty_site": "Co", "emptiest_Co_site_before_it_was_emptied": {"neighbours_A": {"Si": [2.3, 2.3, 2.3, 2.3, 2.3, 2.3, 2.3, 2.3]}, "next_atom_beyond_those_A": 3.76, "Voronoi_volume_A3": 10.6}, "nearest_atom_to_that_site_now_A": 1.92, "Mo_to_that_A": 4.4, "host_atoms_well_off_their_sites": 1, "over_the_lowest_form_eV": {"r²SCAN": 1.28}}, {"form": "E", "Mo": {"neighbours_A": {"Si": [2.4, 2.4, 2.42, 2.45, 2.56, 2.58, 2.59, 2.59, 2.61], "Co": [2.67, 2.67, 2.72, 2.72, 2.87]}, "next_atom_beyond_those_A": 4.14, "Voronoi_volume_A3": 11.4, "from_the_nearest_Co_site_A": 2.4, "Bader_charge_e": 0.18}, "antisites": ["Co on Si, 2.3 Å from the empty site", "Si on Co, 3.8 Å from the empty site"], "atoms_between_sites": ["Mo"], "element_of_the_empty_site": "Co", "emptiest_Co_site_before_it_was_emptied": {"neighbours_A": {"Si": [2.3, 2.3, 2.3, 2.3, 2.3, 2.3, 2.3, 2.3]}, "next_atom_beyond_those_A": 3.76, "Voronoi_volume_A3": 10.6}, "nearest_atom_to_that_site_now_A": 0.09, "Mo_to_that_A": 2.4, "host_atoms_well_off_their_sites": 2, "over_the_lowest_form_eV": {"r²SCAN": 1.7}}], "main_hops": [{"hop": 1, "between_forms": ["C", "B"], "atoms_that_move_A": [["Mo", 2.01]], "Mo_at_the_top": {"neighbours_A": {"Si": [2.3, 2.3, 2.33, 2.33]}, "next_atom_beyond_those_A": 2.78, "Voronoi_volume_A3": 14.3, "Bader_charge_e": -0.07}, "top_over_its_two_ends_eV": {"r²SCAN": [1.7, 2.11]}, "top_over_the_lowest_form_eV": {"r²SCAN": 2.32}}, {"hop": 2, "between_forms": ["E", "one that isn't listed"], "atoms_that_move_A": [["Si", 2.17], ["Co", 2.16]], "Si_at_the_top": {"neighbours_A": {"Co": [2.34], "Si": [2.37, 2.39, 2.43, 2.62, 2.72, 2.72, 2.98], "Mo": [2.55]}, "next_atom_beyond_those_A": 3.38, "Voronoi_volume_A3": 13.9, "Bader_charge_e": -0.1}, "top_over_the_lowest_form_eV": {"r²SCAN": 2.35}}, {"hop": 3, "between_forms": ["D", "E"], "atoms_that_move_A": [["Co", 2.17]], "Co_at_the_top": {"neighbours_A": {"Si": [2.24, 2.29, 2.34, 2.37]}, "next_atom_beyond_those_A": 2.67, "Voronoi_volume_A3": 15.2, "Bader_charge_e": -0.29, "moment_muB": 0.59}, "top_over_its_two_ends_eV": {"r²SCAN": [1.13, 0.71]}, "top_over_the_lowest_form_eV": {"r²SCAN": 2.41}}], "lowest_route_in_any_direction": {"hops_in_a_repeat": 20, "repeat_A": 3.76, "highest_hop": 3, "migration_barrier_eV": {"r²SCAN": 2.41, "PBEsol": 2.21, "RPBE": 1.96}}}], "at_the_boundary": [{"defect": "Mo in place of Co, with one Co vacancy", "searched": {"PET-MAD": {"starts": 643, "forms": 466, "paths": 327}, "r²SCAN": {"forms": 31, "paths": 15, "further_tops_looked_at": 11}}, "forms": [{"form": "A", "Mo": {"height_A": 0.07, "neighbours_A": {"Si": [2.48, 2.52, 2.54, 2.57, 2.58, 2.59, 2.63, 2.63, 2.67], "Co": [2.83]}, "next_atom_beyond_those_A": 3.45, "Voronoi_volume_A3": 14.1, "from_the_nearest_Co_site_A": 0.17}, "emptiest_Co_site_before_it_was_emptied": {"height_A": 1.31, "neighbours_A": {"Si": [2.29, 2.31, 2.32, 2.34, 2.35, 2.39, 2.47], "Co": [2.54, 2.62, 2.64, 2.73, 2.73]}, "next_atom_beyond_those_A": 3.49, "Voronoi_volume_A3": 10.9}, "nearest_atom_to_that_site_now_A": 2.1, "Mo_to_that_A": 5.9, "over_the_lowest_form_eV": {"r²SCAN": 0.0}}, {"form": "B", "Mo": {"height_A": 0.07, "neighbours_A": {"Si": [2.49, 2.53, 2.55, 2.57, 2.58, 2.59, 2.62, 2.62, 2.67], "Co": [2.84]}, "next_atom_beyond_those_A": 3.5, "Voronoi_volume_A3": 14.2, "from_the_nearest_Co_site_A": 0.08}, "emptiest_Co_site_before_it_was_emptied": {"height_A": 1.31, "neighbours_A": {"Si": [2.29, 2.31, 2.32, 2.34, 2.35, 2.39, 2.47], "Co": [2.54, 2.62, 2.64, 2.73, 2.73]}, "next_atom_beyond_those_A": 3.49, "Voronoi_volume_A3": 10.9}, "nearest_atom_to_that_site_now_A": 2.2, "Mo_to_that_A": 2.69, "host_atoms_well_off_their_sites": 1, "over_the_lowest_form_eV": {"r²SCAN": 0.02}}, {"form": "C", "Mo": {"height_A": 0.01, "neighbours_A": {"Si": [2.48, 2.52, 2.54, 2.57, 2.59, 2.6, 2.61, 2.64, 2.66], "Co": [2.85]}, "next_atom_beyond_those_A": 3.46, "Voronoi_volume_A3": 14.1, "from_the_nearest_Co_site_A": 0.18}, "emptiest_Co_site_before_it_was_emptied": {"height_A": 1.31, "neighbours_A": {"Si": [2.29, 2.31, 2.32, 2.34, 2.35, 2.39, 2.47], "Co": [2.54, 2.62, 2.64, 2.73, 2.73]}, "next_atom_beyond_those_A": 3.49, "Voronoi_volume_A3": 10.9}, "nearest_atom_to_that_site_now_A": 2.21, "Mo_to_that_A": 2.81, "host_atoms_well_off_their_sites": 1, "over_the_lowest_form_eV": {"r²SCAN": 0.03}}, {"form": "D", "Mo": {"height_A": 0.01, "neighbours_A": {"Si": [2.48, 2.53, 2.55, 2.57, 2.58, 2.6, 2.61, 2.62, 2.66], "Co": [2.85]}, "next_atom_beyond_those_A": 3.5, "Voronoi_volume_A3": 14.2, "from_the_nearest_Co_site_A": 0.11}, "emptiest_Co_site_before_it_was_emptied": {"height_A": 1.31, "neighbours_A": {"Si": [2.29, 2.31, 2.32, 2.34, 2.35, 2.39, 2.47], "Co": [2.54, 2.62, 2.64, 2.73, 2.73]}, "next_atom_beyond_those_A": 3.49, "Voronoi_volume_A3": 10.9}, "nearest_atom_to_that_site_now_A": 2.2, "Mo_to_that_A": 2.71, "host_atoms_well_off_their_sites": 1, "over_the_lowest_form_eV": {"r²SCAN": 0.05}}, {"form": "E", "Mo": {"height_A": 0.02, "neighbours_A": {"Si": [2.48, 2.52, 2.54, 2.57, 2.58, 2.58, 2.6, 2.62, 2.62]}, "next_atom_beyond_those_A": 3.47, "Voronoi_volume_A3": 14.5, "from_the_nearest_Co_site_A": 0.1}, "emptiest_Co_site_before_it_was_emptied": {"height_A": 1.31, "neighbours_A": {"Si": [2.29, 2.31, 2.32, 2.34, 2.35, 2.39, 2.47], "Co": [2.54, 2.62, 2.64, 2.73, 2.73]}, "next_atom_beyond_those_A": 3.49, "Voronoi_volume_A3": 10.9}, "nearest_atom_to_that_site_now_A": 2.21, "Mo_to_that_A": 2.65, "over_the_lowest_form_eV": {"r²SCAN": 0.32}}, {"form": "F", "Mo": {"height_A": 0.03, "neighbours_A": {"Si": [2.36, 2.48, 2.52, 2.53, 2.58, 2.59, 2.63, 2.66, 2.69], "Co": [2.8]}, "next_atom_beyond_those_A": 3.37, "Voronoi_volume_A3": 13.7, "from_the_nearest_Co_site_A": 0.26, "moment_muB": 0.03}, "antisites": ["Co on Si, 4.4 Å from the empty site"], "atoms_between_sites": ["Si"], "element_of_the_empty_site": "Co", "emptiest_Co_site_before_it_was_emptied": {"height_A": 1.31, "neighbours_A": {"Si": [2.29, 2.31, 2.32, 2.34, 2.35, 2.39, 2.47], "Co": [2.54, 2.62, 2.64, 2.73, 2.73]}, "next_atom_beyond_those_A": 3.49, "Voronoi_volume_A3": 10.9}, "nearest_atom_to_that_site_now_A": 2.15, "Mo_to_that_A": 4.89, "host_atoms_well_off_their_sites": 2, "over_the_lowest_form_eV": {"r²SCAN": 2.0}}, {"form": "G", "Mo": {"height_A": 1.1, "neighbours_A": {"Si": [2.42, 2.46, 2.53, 2.56, 2.57, 2.57, 2.58, 3.08], "Co": [2.5, 2.71, 2.76, 2.8, 2.91]}, "next_atom_beyond_those_A": 3.59, "Voronoi_volume_A3": 13.0, "from_the_nearest_Co_site_A": 2.52}, "emptiest_Co_site_before_it_was_emptied": {"height_A": 0.07, "neighbours_A": {"Si": [2.4, 2.42, 2.42, 2.43, 2.44, 2.46, 2.53, 2.55, 2.64], "Co": [2.73]}, "next_atom_beyond_those_A": 3.63, "Voronoi_volume_A3": 12.2}, "nearest_atom_to_that_site_now_A": 2.43, "Mo_to_that_A": 2.7, "host_atoms_well_off_their_sites": 1, "over_the_lowest_form_eV": {"r²SCAN": 2.4}}, {"form": "H", "Mo": {"height_A": 0.12, "neighbours_A": {"Si": [2.31, 2.53, 2.63, 2.66, 2.66, 2.68, 2.72], "Co": [2.5, 2.65, 2.86]}, "next_atom_beyond_those_A": 3.6, "Voronoi_volume_A3": 15.3, "from_the_nearest_Co_site_A": 2.12, "moment_muB": 0.7}, "antisites": ["Mo on Si, 2.3 Å from the empty site"], "atoms_between_sites": ["Si"], "element_of_the_empty_site": "Co", "emptiest_Co_site_before_it_was_emptied": {"height_A": 1.31, "neighbours_A": {"Si": [2.29, 2.31, 2.32, 2.34, 2.35, 2.39, 2.47], "Co": [2.54, 2.62, 2.64, 2.73, 2.73]}, "next_atom_beyond_those_A": 3.49, "Voronoi_volume_A3": 10.9}, "nearest_atom_to_that_site_now_A": 1.94, "Mo_to_that_A": 5.48, "host_atoms_well_off_their_sites": 1, "over_the_lowest_form_eV": {"r²SCAN": 2.5}}, {"form": "I", "Mo": {"height_A": 0.04, "neighbours_A": {"Si": [2.32, 2.33, 2.34, 2.34, 2.35, 2.35, 2.52], "Co": [2.44, 2.45, 2.66, 2.79]}, "next_atom_beyond_those_A": 3.86, "Voronoi_volume_A3": 10.5, "from_the_nearest_Co_site_A": 2.31}, "emptiest_Co_site_before_it_was_emptied": {"height_A": 1.31, "neighbours_A": {"Si": [2.29, 2.31, 2.32, 2.34, 2.35, 2.39, 2.47], "Co": [2.54, 2.62, 2.64, 2.73, 2.73]}, "next_atom_beyond_those_A": 3.49, "Voronoi_volume_A3": 10.9}, "nearest_atom_to_that_site_now_A": 2.14, "Mo_to_that_A": 3.58, "over_the_lowest_form_eV": {"r²SCAN": 3.4}}], "main_hops": [{"hop": 1, "between_forms": ["D", "G"], "atoms_that_move_A": [["Mo", 2.67]], "Mo_at_the_top": {"height_A": 0.83, "neighbours_A": {"Si": [2.3, 2.37, 2.39, 2.7, 2.82, 2.92], "Co": [2.54, 2.77, 2.89]}, "next_atom_beyond_those_A": 2.96, "Voronoi_volume_A3": 15.2, "moment_muB": 0.67}, "top_over_its_two_ends_eV": {"r²SCAN": [3.62, 1.27]}, "top_over_the_lowest_form_eV": {"r²SCAN": 3.66}}, {"hop": 2, "between_forms": ["one that isn't listed", "one that isn't listed"], "atoms_that_move_A": [["Co", 2.58], ["Co", 2.43], ["Si", 2.15]], "Co_at_the_top": {"height_A": 1.86, "neighbours_A": {"Si": [2.1, 2.11, 2.4, 2.42, 2.46, 2.53], "Co": [2.3]}, "next_atom_beyond_those_A": 2.86, "Voronoi_volume_A3": 12.6}, "top_over_the_lowest_form_eV": {"r²SCAN": 3.68}}, {"hop": 3, "between_forms": ["F", "E"], "atoms_that_move_A": [["Co", 2.59], ["Co", 2.45], ["Si", 2.16]], "Co_at_the_top": {"height_A": 1.81, "neighbours_A": {"Si": [2.07, 2.11, 2.3, 2.34, 2.59], "Co": [2.25]}, "next_atom_beyond_those_A": 2.88, "Voronoi_volume_A3": 12.6}, "top_over_its_two_ends_eV": {"r²SCAN": [1.71, 3.39]}, "top_over_the_lowest_form_eV": {"r²SCAN": 3.71}}, {"hop": 4, "between_forms": ["I", "H"], "atoms_that_move_A": [["Mo", 1.89], ["Si", 1.41]], "Mo_at_the_top": {"height_A": 0.03, "neighbours_A": {"Si": [2.34, 2.34, 2.41, 2.43, 2.51, 2.57, 2.6], "Co": [2.35, 2.36, 2.92]}, "next_atom_beyond_those_A": 3.51, "Voronoi_volume_A3": 12.6}, "top_over_its_two_ends_eV": {"r²SCAN": [1.31, 2.2]}, "top_over_the_lowest_form_eV": {"r²SCAN": 4.71}}], "lowest_route_along_[1-10]": {"hops_in_a_repeat": 14, "repeat_A": {"[1-10]": 7.52, "[33-2]": 0.0}, "highest_hop": 3, "migration_barrier_eV": {"r²SCAN": 3.71, "PBEsol": 3.63, "RPBE": 3.24}}, "lowest_route_along_[33-2]": {"hops_in_a_repeat": 11, "repeat_A": {"[1-10]": 1.88, "[33-2]": 6.23}, "highest_hop": 4, "migration_barrier_eV": {"r²SCAN": 4.71, "PBEsol": 4.4, "RPBE": 4.08}}}], "result": {"in the perfect crystal": {"migration_barrier_eV": {"r²SCAN": 2.41, "PBEsol": 2.21, "RPBE": 1.96}}, "along [1-10]": {"migration_barrier_eV": {"r²SCAN": 3.71, "PBEsol": 3.63, "RPBE": 3.24}}, "along [33-2]": {"migration_barrier_eV": {"r²SCAN": 4.71, "PBEsol": 4.4, "RPBE": 4.08}}, "segregation_energy_eV_negative_if_bound": {"r²SCAN": -3.25, "PBEsol": -2.83, "RPBE": -2.75}, "easiest_top_over_the_lowest_state_in_the_perfect_crystal_eV": {"r²SCAN": 0.46, "PBEsol": 0.8, "RPBE": 0.48}, "easiest_direction_less_the_perfect_crystal_eV": {"r²SCAN": 1.3, "PBEsol": 1.42, "RPBE": 1.28}, "agreement": "The methods agree on the sign. In r²SCAN, PBEsol and RPBE the migration barrier is higher along the boundary. They span 0.14 eV, or 10% of the largest.", "with_the_segregation_energy_counted": {"about": "That difference plus the segregation energy is the change in the activation energy of the flux that this defect carries, while it's dilute and in equilibrium with the perfect crystal. A strongly bound one soon fills its sites, and then gains less. Another defect may carry more.", "easiest_direction_less_the_perfect_crystal_eV": {"r²SCAN": -1.95, "PBEsol": -1.41, "RPBE": -1.47}, "agreement": "The methods agree on the sign. In r²SCAN, PBEsol and RPBE that flux has a lower activation energy along the boundary. They span 0.54 eV, or 28% of the largest."}, "log10_rates": {"about": "The common logarithm of (kT/h) exp(−E/kT), per second, with that migration barrier as E. The prefactor is assumed, and entropies and correlation are left out, so it may be off by a few powers of ten. It's for a defect that is already there.", "at_100_C": {"easiest direction": {"r²SCAN": -37.2, "PBEsol": -36.1, "RPBE": -30.9, "spread": 6.3}, "perfect crystal": {"r²SCAN": -19.7, "PBEsol": -17.0, "RPBE": -13.6, "spread": 6.1}}, "at_400_C": {"easiest direction": {"r²SCAN": -14.6, "PBEsol": -14.0, "RPBE": -11.1, "spread": 3.5}, "perfect crystal": {"r²SCAN": -4.9, "PBEsol": -3.4, "RPBE": -1.5, "spread": 3.4}}}}, "structures": {"of": "Mo in place of Co, with one Co vacancy, at the boundary, relaxed in r²SCAN", "cell_A": [[9.3966, 6.233, 0.0], [-5.638, 6.233, 0.0], [0.0, 0.0, 24.167]], "boundary_at_z_A": 12.08, "symbols": "Si Si Si Si Si Si Si Si Si Si Si Si Si Si Si Si Si Si Si Si Co Co Co Co Co Co Si Si Si Si Si Si Si Si Si Si Si Si Si Si Si Si Si Si Si Si Si Si Si Si Si Si Si Si Si Si Si Si Si Si Si Si Si Si Si Si Si Si Si Si Si Si Si Si Si Si Si Si Si Si Si Si Si Si Si Si Si Si Si Si Si Si Si Si Si Si Si Si Si Si Si Si Si Si Si Si Si Si Si Si Si Si Si Si Si Si Si Si Si Si Si Si Si Si Si Si Co Co Co Co Co Co Co Co Co Co Co Co Co Co Co Co Co Co Co Co Co Co Co Co Co Co Co Co Co Co Co Co Co Co Co Co Co Co Co Co Co Co Co Co Co Co Co Co Co Co Co Co Mo", "lowest_form_A": [[5.77, 3.02, 0.04], [1.75, 3.0, 0.04], [3.74, 4.72, 1.1], [7.53, 4.78, 1.14], [3.75, 0.21, 1.38], [7.53, 0.15, 1.49], [1.9, 6.19, 22.57], [3.75, 0.09, 22.69], [7.52, 4.69, 23.04], [3.75, 4.53, 23.04], [7.65, 9.26, 0.04], [3.63, 9.23, 0.04], [5.62, 10.95, 1.1], [9.41, 11.02, 1.14], [5.63, 6.44, 1.38], [9.41, 6.39, 1.49], [3.78, 12.42, 22.57], [5.63, 6.33, 22.69], [9.4, 10.92, 23.04], [5.63, 10.76, 23.04], [7.51, 2.23, 22.85], [1.81, 0.6, 24.09], [5.7, 0.65, 24.14], [9.39, 8.46, 22.85], [3.69, 6.83, 24.09], [7.58, 6.89, 24.14], [5.63, 1.8, 2.28], [1.88, 1.76, 2.29], [3.76, 3.48, 3.27], [7.51, 3.48, 3.28], [1.87, 5.18, 4.05], [5.64, 5.19, 4.05], [1.89, 0.64, 4.74], [5.63, 0.64, 4.73], [3.76, 2.31, 5.55], [7.51, 2.32, 5.54], [1.88, 4.04, 6.46], [5.63, 4.02, 6.4], [3.73, 5.71, 7.24], [7.52, 5.72, 7.25], [7.52, 1.15, 7.93], [3.76, 1.18, 7.95], [1.9, 2.87, 8.74], [5.65, 2.86, 8.73], [7.43, 4.52, 9.6], [3.78, 4.54, 9.73], [7.58, -0.14, 10.63], [5.64, 6.25, 10.39], [1.87, 1.64, 10.91], [5.68, 1.6, 10.93], [3.92, 3.22, 12.06], [7.56, 3.08, 12.12], [5.66, 1.51, 13.19], [1.85, 1.59, 13.16], [5.66, 6.16, 13.72], [1.94, 6.02, 13.46], [3.78, 4.47, 14.38], [7.51, 4.41, 14.43], [5.65, 2.76, 15.36], [1.9, 2.79, 15.36], [7.52, 1.05, 16.18], [3.76, 1.09, 16.13], [7.52, 5.62, 16.83], [3.75, 5.6, 16.86], [5.63, 3.92, 17.68], [1.88, 3.94, 17.63], [7.52, 2.2, 18.53], [3.76, 2.2, 18.53], [5.64, 0.52, 19.34], [1.87, 0.52, 19.33], [1.86, 5.06, 20.05], [5.64, 5.06, 20.05], [7.51, 3.39, 20.77], [3.76, 3.35, 20.83], [1.95, 1.62, 21.77], [5.56, 1.65, 21.79], [7.52, 8.03, 2.29], [3.76, 8.0, 2.28], [5.65, 9.72, 3.27], [9.39, 9.72, 3.29], [3.76, 11.42, 4.05], [7.52, 11.42, 4.06], [3.76, 6.86, 4.71], [7.51, 6.88, 4.74], [5.64, 8.54, 5.54], [9.4, 8.55, 5.56], [3.76, 10.28, 6.42], [7.52, 10.29, 6.45], [5.64, 11.96, 7.26], [9.41, 11.95, 7.28], [9.39, 7.41, 7.94], [5.63, 7.41, 7.93], [3.75, 9.07, 8.65], [7.51, 9.13, 8.72], [9.4, 10.84, 9.76], [5.71, 10.86, 9.7], [9.36, 6.29, 10.48], [7.52, 12.38, 10.62], [3.8, 7.78, 10.95], [7.48, 7.95, 10.92], [5.55, 9.5, 12.1], [9.39, 9.48, 12.05], [7.5, 7.85, 13.19], [3.8, 7.73, 13.23], [7.49, 12.32, 13.45], [3.74, 12.41, 13.61], [5.62, 10.78, 14.35], [9.4, 10.78, 14.32], [7.51, 9.04, 15.38], [3.74, 9.02, 15.39], [9.39, 7.32, 16.12], [5.64, 7.31, 16.15], [9.4, 11.84, 16.79], [5.64, 11.85, 16.84], [7.51, 10.19, 17.63], [3.76, 10.17, 17.66], [9.4, 8.44, 18.52], [5.64, 8.43, 18.54], [7.52, 6.76, 19.33], [3.76, 6.75, 19.34], [3.76, 11.3, 20.05], [7.53, 11.29, 20.04], [9.39, 9.63, 20.76], [5.65, 9.59, 20.83], [3.83, 7.86, 21.77], [7.44, 7.88, 21.78], [5.64, 4.11, 2.03], [1.87, 4.04, 2.05], [3.76, 1.2, 3.45], [7.51, 1.21, 3.48], [3.75, 4.61, 5.24], [7.52, 4.62, 5.25], [1.88, 1.74, 6.75], [5.64, 1.74, 6.74], [5.59, 5.14, 8.44], [1.89, 5.15, 8.55], [7.58, 2.2, 9.97], [3.78, 2.24, 10.0], [3.98, 5.61, 12.06], [3.76, 2.18, 14.1], [7.54, 2.07, 14.16], [5.63, 5.03, 15.64], [1.89, 5.06, 15.54], [5.64, 1.62, 17.35], [1.88, 1.64, 17.33], [7.52, 4.51, 18.83], [3.75, 4.49, 18.87], [3.76, 1.06, 20.59], [7.52, 1.07, 20.6], [1.85, 3.91, 22.08], [5.66, 3.96, 22.1], [7.52, 10.34, 2.03], [3.75, 10.28, 2.05], [5.64, 7.44, 3.45], [9.4, 7.44, 3.49], [5.65, 10.85, 5.26], [9.4, 10.86, 5.27], [3.76, 7.96, 6.71], [7.51, 7.98, 6.75], [7.54, 11.42, 8.53], [3.76, 11.39, 8.5], [9.39, 8.56, 9.95], [5.6, 8.58, 9.95], [3.76, 10.19, 10.74], [9.44, 11.88, 12.03], [5.55, 11.9, 12.03], [5.62, 8.51, 14.16], [9.39, 8.51, 14.14], [7.51, 11.33, 15.52], [3.76, 11.3, 15.6], [7.52, 7.88, 17.34], [3.76, 7.86, 17.36], [9.4, 10.75, 18.8], [5.64, 10.73, 18.86], [5.64, 7.3, 20.6], [9.4, 7.31, 20.59], [3.73, 10.14, 22.08], [7.54, 10.2, 22.1], [7.44, 5.56, 12.02]], "top_of_the_easiest_route_A": [[5.77, 3.02, 0.04], [1.75, 3.0, 0.04], [3.74, 4.72, 1.1], [7.53, 4.78, 1.14], [3.75, 0.21, 1.38], [7.53, 0.15, 1.49], [1.9, 6.19, 22.57], [3.75, 0.09, 22.69], [7.52, 4.69, 23.04], [3.75, 4.53, 23.04], [7.65, 9.26, 0.04], [3.63, 9.23, 0.04], [5.62, 10.95, 1.1], [9.41, 11.02, 1.14], [5.63, 6.44, 1.38], [9.41, 6.39, 1.49], [3.78, 12.42, 22.57], [5.63, 6.33, 22.69], [9.4, 10.92, 23.04], [5.63, 10.76, 23.04], [7.51, 2.23, 22.85], [1.81, 0.6, 24.09], [5.7, 0.65, 24.14], [9.39, 8.46, 22.85], [3.69, 6.83, 24.09], [7.58, 6.89, 24.14], [5.63, 1.79, 2.28], [1.88, 1.76, 2.28], [3.76, 3.48, 3.26], [7.51, 3.49, 3.26], [1.87, 5.18, 4.05], [5.63, 5.19, 4.05], [1.88, 0.64, 4.73], [5.62, 0.63, 4.7], [3.74, 2.32, 5.52], [7.52, 2.34, 5.48], [1.86, 4.04, 6.45], [5.64, 4.02, 6.41], [3.76, 5.68, 7.25], [7.53, 5.77, 7.17], [7.48, 1.02, 7.61], [3.78, 1.18, 7.88], [1.92, 2.85, 8.74], [5.79, 2.8, 8.76], [7.44, 5.37, 9.63], [3.8, 4.44, 9.68], [1.77, 5.65, 10.84], [5.46, 6.4, 10.38], [1.96, 1.62, 10.92], [5.77, 1.48, 10.88], [3.84, 3.08, 12.06], [7.32, 3.32, 12.33], [5.66, 1.5, 13.18], [1.91, 1.55, 13.19], [5.66, 6.19, 13.73], [1.88, 6.11, 13.61], [3.8, 4.44, 14.43], [7.51, 4.51, 14.5], [5.62, 2.79, 15.41], [1.9, 2.77, 15.36], [7.53, 1.06, 16.17], [3.77, 1.06, 16.18], [7.55, 5.64, 16.87], [3.75, 5.61, 16.86], [5.64, 3.92, 17.7], [1.89, 3.93, 17.67], [7.52, 2.2, 18.54], [3.76, 2.2, 18.55], [5.65, 0.52, 19.36], [1.88, 0.52, 19.34], [1.88, 5.06, 20.05], [5.65, 5.07, 20.06], [7.51, 3.39, 20.78], [3.76, 3.35, 20.84], [1.95, 1.63, 21.78], [5.56, 1.65, 21.79], [7.52, 8.03, 2.28], [3.76, 8.0, 2.28], [5.64, 9.73, 3.28], [9.38, 9.72, 3.28], [3.76, 11.42, 4.04], [7.5, 11.42, 4.05], [3.77, 6.87, 4.71], [7.51, 6.89, 4.72], [5.64, 8.55, 5.53], [9.4, 8.56, 5.54], [3.75, 10.29, 6.45], [7.51, 10.29, 6.44], [5.62, 11.95, 7.29], [9.36, 11.91, 7.24], [9.4, 7.42, 7.92], [5.62, 7.45, 7.92], [3.78, 9.1, 8.69], [7.55, 9.12, 8.72], [9.34, 10.71, 9.74], [5.65, 10.88, 9.76], [9.47, 6.16, 10.71], [7.53, 12.31, 10.66], [3.72, 8.14, 10.99], [7.49, 7.88, 10.9], [5.62, 9.52, 12.08], [9.37, 9.41, 12.08], [7.49, 7.81, 13.17], [3.77, 7.83, 13.24], [7.5, 12.31, 13.57], [3.72, 12.32, 13.49], [5.64, 10.79, 14.36], [9.4, 10.7, 14.37], [7.56, 9.03, 15.38], [3.77, 9.03, 15.41], [9.41, 7.32, 16.15], [5.64, 7.34, 16.16], [9.41, 11.84, 16.84], [5.64, 11.85, 16.85], [7.52, 10.18, 17.66], [3.77, 10.18, 17.66], [9.41, 8.44, 18.53], [5.65, 8.44, 18.54], [7.53, 6.76, 19.34], [3.76, 6.75, 19.35], [3.76, 11.3, 20.06], [7.53, 11.3, 20.06], [9.39, 9.62, 20.77], [5.64, 9.59, 20.83], [3.83, 7.86, 21.77], [7.44, 7.88, 21.79], [5.64, 4.11, 2.03], [1.87, 4.04, 2.05], [3.75, 1.2, 3.44], [7.52, 1.2, 3.46], [3.75, 4.61, 5.25], [7.52, 4.62, 5.24], [1.88, 1.74, 6.74], [5.63, 1.75, 6.68], [5.63, 5.16, 8.44], [1.85, 5.15, 8.56], [7.8, 3.44, 10.28], [3.87, 2.12, 9.94], [7.6, 1.27, 9.71], [3.8, 2.12, 14.16], [7.51, 2.22, 14.2], [5.66, 5.08, 15.68], [1.88, 5.03, 15.6], [5.64, 1.63, 17.37], [1.89, 1.64, 17.35], [7.53, 4.51, 18.84], [3.76, 4.5, 18.88], [3.76, 1.06, 20.6], [7.52, 1.07, 20.6], [1.85, 3.91, 22.09], [5.66, 3.96, 22.1], [7.52, 10.34, 2.03], [3.75, 10.28, 2.05], [5.64, 7.44, 3.45], [9.4, 7.44, 3.48], [5.62, 10.86, 5.28], [9.39, 10.85, 5.25], [3.75, 7.97, 6.72], [7.52, 8.01, 6.74], [7.53, 11.42, 8.55], [3.73, 11.41, 8.59], [9.44, 8.44, 9.99], [5.65, 8.63, 9.94], [7.33, 5.68, 12.02], [9.28, 11.75, 12.14], [5.64, 11.89, 12.08], [5.67, 8.52, 14.17], [9.4, 8.39, 14.11], [7.53, 11.3, 15.6], [3.77, 11.32, 15.57], [7.53, 7.88, 17.35], [3.76, 7.88, 17.36], [9.4, 10.74, 18.84], [5.64, 10.73, 18.87], [5.64, 7.3, 20.6], [9.4, 7.31, 20.59], [3.73, 10.14, 22.09], [7.54, 10.19, 22.1], [3.88, 5.57, 12.06]]}, "notes_on_the_results": {"doubts": ["For Mo in place of Co, with one Co vacancy, at the boundary: its route along [1-10] passes a form with an atom on another element's site, and such routes weren't sought systematically.", "For Mo in place of Co, with one Co vacancy, at the boundary: its route along [33-2] passes a form with an atom on another element's site, and such routes weren't sought systematically.", "For Mo in place of Co, with one Co vacancy, at the boundary: its highest hop along [1-10] moves 3 atoms at once, by 7.2 Å in all, in a cell only 8.4 Å wide, so its barrier may depend on that width.", "For Mo in place of Co, with one Co vacancy, in the perfect crystal: its route in any direction passes a form with an atom on another element's site, and such routes weren't sought systematically."]}, "run_times": ["search for forms and paths on the learned potential PET-MAD, 2 runs (179 atoms): 114 to 10,946 s each on 16 vCPUs (AMD EPYC 9755, Intel Xeon).", "r²SCAN relaxations of forms, paths and saddles in the DFT code, 13 runs (179 atoms): 30 to 286 s each on one H100.", "force constants on the learned potential PET-MAD, from which DFT's optimiser starts, 10 runs (179 atoms): 64 to 590 s each on 8 vCPUs (AMD EPYC, AMD EPYC 9755, Intel Xeon).", "search for forms and paths on the learned potential PET-MAD, 17 runs (95 to 179 atoms): 4 to 2,770 s each on 8 vCPUs (AMD EPYC, AMD EPYC 9755, Intel Xeon).", "r²SCAN single point, with a search for lower electronic states, in the DFT code, 15 runs (95 to 180 atoms): 39 to 106 s each on one H100.", "PBEsol stresses of the perfect crystal, for its lattice, in the DFT code (3 atoms): 6 s on 16 vCPUs (AMD EPYC).", "PBEsol single point, with a search for lower electronic states, in the DFT code, 6 runs (179 to 180 atoms): 23 to 26 s each on one H100.", "RPBE stresses of the perfect crystal, for its lattice, in the DFT code (3 atoms): 6 s on 16 vCPUs (AMD EPYC).", "RPBE single point, with a search for lower electronic states, in the DFT code, 5 runs (179 atoms): 25 to 35 s each on one H100.", "RPBE single point, with a search for lower electronic states, in the DFT code (180 atoms): 26 s on one H200.", "r²SCAN relaxations of forms, paths and saddles in the DFT code, 15 runs (95 atoms): 106 to 472 s each on 8 vCPUs (AMD EPYC 9755).", "r²SCAN single point, with a search for lower electronic states, in the DFT code, 8 runs (95 to 96 atoms): 340 to 695 s each on 8 vCPUs (AMD EPYC, AMD EPYC 9755).", "r²SCAN single point, with a search for lower electronic states, in the DFT code, in which at least one calculation stopped for want of memory (95 atoms): 692 s on 8 vCPUs (AMD EPYC 9755).", "PBEsol single point, with a search for lower electronic states, in the DFT code, 3 runs (95 to 96 atoms): 149 to 236 s each on 8 vCPUs (AMD EPYC, AMD EPYC 9755).", "RPBE single point, with a search for lower electronic states, in the DFT code, 3 runs (95 to 96 atoms): 137 to 369 s each on 8 vCPUs (AMD EPYC, AMD EPYC 9755)."]}